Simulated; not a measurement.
{"material": "amorphous As₃₇Ge₂₈Se₃₅", "family": "selector and phase-change alloys", "design": {"base": "Se", "second": "Ge", "second_percent": 28, "third": "As", "third_percent": 37, "fourth": null, "fourth_percent": 0}, "nominal_atomic_percent": {"As": 37.0, "Ge": 28.0, "Se": 35.0}, "method": "One cell of this glass, which learned potentials quenched from the melt and DFT then relaxed. One cell's values scatter about the glass's. The melts were cooled under a load, which was chosen to bring six trial glasses near their measured densities. So fast a quench leaves more disorder than a real glass has, and the composition may really crystallise or unmix. VASP then calculated the cells in r²SCAN+rVV10 at one k-point, without spin. A cell counts as relaxed if no force is over 0.15 eV/Å. A learned potential proposes how the ions follow a strain or a field, and directions in which it slides are pinned. That can leave one cell's modulus a fifth too high. The moduli are Voigt's averages, an upper bound. Neighbours are counted within 0.4 Å of the sum of their covalent radii but not across four-membered rings, and their means are over the atoms. The mean bond length averages each kind of bond's median. The formation energy is from the elements' crystals and molecules, whose runs had their own cutoff and k-meshes, with no correction. The electrons' responses are plain r²SCAN's. The spectrum is of independent electrons on a finer mesh, with the empty bands raised by HSE06's shift. Tauc's line is fitted where α is 100,000 to 400,000 per cm. The index is at 1550 nm, from that spectrum alone. The index leaves out the defects' absorption, below the Tauc gap or under 0.25 eV in r²SCAN. A nearly gapless cell's index can be a fifth from the others'.", "check_against_measurements": {"summary": "Against measurements on chalcogenide films and glasses, this method's mean error, and its root-mean-square error in a change, were: density 3% low and 4% (32 cases, and 1 with no value); Young's modulus 14% low and 20% (32 cases); index 7% high and 11% (18 cases); dielectric constant κ 4% high and 24% (8 cases, and 2 with no value); Tauc gap 22% low and 29% (27 cases). Over amorphous materials of all sorts, they were 1% high and 2% for 50 bond lengths, and 1% high and 13% for 53 coordination numbers. Between like materials the Tauc gap did no better than predicting no change. There were too few cases to judge dielectric constant κ. No formation energy or thermal conductivity was compared.", "properties": {"density": {"bar": "met", "least_change_taken_as_resolved": "10%"}, "Young's modulus": {"bar": "missed, with an error in a change of 20%, against a bar of 13% and 44% for predicting no change", "least_change_taken_as_resolved": "22%"}, "refractive index": {"bar": "missed, with an error in a change of 11%, against a bar of 3.5% and 22% for predicting no change", "least_change_taken_as_resolved": "13%"}, "mean bond length": {"bar": "missed, with an error in a change of 2.7% among films, against a bar of 2% and 22% for predicting no change", "least_change_taken_as_resolved": "4%"}, "mean coordination number": {"bar": "missed, with an error in a change of 13% (15% among films), against a bar of 10% and 69% for predicting no change", "least_change_taken_as_resolved": "17%"}}, "failed": {"Tauc gap, between like materials": "an error in a change of 29%, against a bar of 9% and 24% for predicting no change"}}, "doubts": ["Its gap in r²SCAN is under 0.25 eV on the spectrum's finer mesh, and defect levels often inflate such a cell's ε∞, which here is 11.1."], "atoms_in_the_cell": {"As": 38, "Ge": 29, "Se": 36}, "density_g_per_cm3": 4.738, "youngs_modulus_gpa": 29.731, "mean_coordination": 2.932, "mean_bond_length_angstrom": 2.447, "formation_energy_ev_per_atom": -0.046, "static_dielectric_constant": 16.031, "refractive_index": 3.515, "tauc_gap_ev": 0.935, "bulk_modulus_gpa": 21.636, "shear_modulus_gpa": 11.696, "electronic_dielectric_constant": 11.068, "hse06_gap_between_levels_at_gamma_ev": 0.789, "failures": [], "structure_from_the_learned_potential": {"cubic_cell_side_angstrom": 13.914, "positions_angstrom": {"As": [[9.563, 3.63, 9.088], [4.274, 5.382, 6.715], [7.786, 6.764, 7.94], [10.154, 5.859, 2.427], [5.667, 3.927, 8.092], [4.497, 2.918, 3.121], [0.28, 4.324, 10.289], [6.839, 5.353, 9.746], [13.499, 6.636, 9.697], [11.101, 6.761, 9.206], [7.972, 1.755, 8.72], [2.954, 6.547, 8.441], [4.249, 7.98, 0.619], [3.232, 10.744, 3.034], [9.371, 5.783, 4.8], [0.335, 10.597, 0.626], [8.308, 9.46, 2.37], [4.693, 8.403, 8.894], [5.679, 7.404, 6.801], [11.923, 12.49, 10.689], [9.214, 13.128, 6.405], [13.826, 8.738, 12.915], [12.243, 11.59, 8.289], [5.244, 9.746, 1.993], [10.956, 10.776, 13.779], [5.468, 10.641, 12.018], [2.645, 5.137, 10.497], [13.634, 9.614, 8.951], [11.59, 4.884, 5.527], [5.84, 11.573, 0.355], [7.369, 9.014, 12.344], [0.664, 6.042, 0.413], [3.252, 13.438, 5.566], [8.187, 10.573, 0.157], [2.392, 11.663, 13.675], [1.095, 9.504, 2.738], [9.654, 13.865, 8.713], [2.905, 13.277, 3.087]], "Ge": [[13.036, 4.61, 1.879], [1.563, 11.014, 8.232], [7.184, 1.665, 11.076], [10.546, 13.071, 2.757], [10.731, 9.682, 2.086], [11.813, 4.652, 11.923], [8.131, 12.344, 9.909], [10.963, 8.905, 10.671], [7.903, 3.265, 12.887], [2.49, 2.871, 1.763], [11.504, 7.017, 6.756], [1.263, 11.954, 11.481], [3.861, 3.136, 9.561], [3.981, 11.102, 5.352], [8.094, 7.081, 1.885], [0.682, 6.533, 7.518], [3.462, 9.602, 12.912], [4.735, 5.345, 2.208], [9.632, 1.494, 5.479], [7.785, 1.481, 2.363], [0.928, 2.527, 12.576], [0.508, 3.023, 8.209], [6.765, 12.844, 6.53], [8.704, 9.915, 10.426], [2.137, 7.454, 1.858], [13.676, 0.83, 1.871], [10.844, 3.083, 7.023], [13.199, 10.402, 11.196], [7.384, 6.505, 13.484]], "Se": [[7.551, 9.137, 8.49], [9.253, 2.329, 0.719], [12.675, 3.06, 13.762], [7.914, 2.759, 4.391], [3.013, 11.915, 9.857], [0.615, 3.019, 3.172], [13.828, 0.016, 11.123], [10.922, 2.629, 10.792], [11.34, 1.134, 3.794], [11.301, 13.123, 0.534], [9.839, 8.09, 5.473], [2.736, 9.603, 6.669], [1.929, 8.386, 11.572], [11.854, 7.576, 2.391], [0.599, 13.01, 3.446], [12.661, 1.61, 7.521], [0.208, 12.673, 7.211], [13.57, 8.02, 6.013], [6.515, 6.376, 3.518], [6.311, 10.815, 5.321], [1.995, 0.955, 0.417], [5.572, 1.501, 1.522], [5.365, 6.966, 10.712], [5.985, 4.505, 13.607], [0.817, 4.483, 6.363], [2.866, 6.167, 3.699], [7.9, 13.492, 11.995], [5.375, 0.627, 5.59], [2.398, 4.452, 13.806], [10.5, 8.024, 12.809], [8.163, 13.087, 2.883], [11.404, 11.149, 3.847], [4.776, 1.681, 11.237], [6.026, 12.542, 8.772], [2.382, 1.603, 8.476], [9.196, 5.222, 12.422]]}}, "structure_relaxed_by_dft": {"cubic_cell_side_angstrom": 13.98, "positions_angstrom": {"As": [[9.517, 3.667, 9.075], [4.328, 5.41, 6.712], [7.736, 6.961, 7.988], [9.983, 5.812, 2.481], [5.745, 4.054, 8.174], [4.452, 2.854, 3.267], [0.317, 4.344, 10.284], [6.845, 5.519, 9.857], [13.501, 6.648, 9.719], [11.124, 6.515, 9.102], [7.969, 1.744, 8.721], [2.916, 6.529, 8.405], [4.338, 7.993, 0.516], [3.352, 10.76, 3.057], [9.293, 5.766, 4.892], [0.491, 10.771, 0.632], [8.299, 9.406, 2.429], [4.468, 8.447, 8.904], [5.615, 7.538, 6.841], [12.041, 12.64, 11.028], [9.304, 13.228, 6.425], [13.95, 8.886, 13.017], [12.111, 11.776, 8.577], [5.315, 9.754, 1.913], [10.773, 10.893, 13.907], [5.618, 10.768, 12.015], [2.661, 5.164, 10.466], [13.057, 9.574, 9.326], [11.599, 4.878, 5.423], [5.935, 11.663, 0.334], [7.476, 9.106, 12.337], [0.77, 6.113, 0.295], [3.313, 13.468, 5.536], [8.213, 10.541, 0.239], [2.569, 11.728, 13.678], [1.221, 9.59, 2.703], [9.746, 13.977, 8.732], [2.98, 13.273, 3.03]], "Ge": [[13.086, 4.689, 1.668], [1.459, 10.739, 8.453], [7.297, 1.743, 11.139], [10.644, 13.074, 2.882], [10.702, 9.63, 2.146], [11.636, 4.73, 11.917], [8.258, 12.451, 9.931], [10.9, 8.751, 10.329], [8.041, 3.272, 13.043], [2.539, 2.927, 1.757], [11.581, 6.987, 6.681], [1.493, 12.166, 11.465], [3.934, 3.157, 9.599], [4.081, 11.117, 5.412], [7.923, 7.032, 1.858], [0.628, 6.559, 7.535], [3.575, 9.647, 12.853], [4.75, 5.323, 2.32], [9.754, 1.528, 5.523], [7.845, 1.433, 2.385], [0.977, 2.595, 12.538], [0.549, 3.061, 8.204], [6.852, 12.938, 6.552], [8.749, 10.016, 10.39], [2.221, 7.492, 1.828], [13.789, 0.882, 1.791], [10.942, 3.141, 7.048], [13.545, 10.688, 11.396], [6.949, 6.482, 13.545]], "Se": [[7.382, 9.306, 8.555], [9.349, 2.005, 0.649], [12.77, 3.117, 13.671], [8.077, 2.799, 4.349], [3.113, 12.034, 9.774], [0.551, 3.116, 3.044], [13.965, 0.117, 11.242], [10.844, 2.66, 10.791], [11.524, 1.018, 3.947], [11.328, 13.121, 0.616], [9.831, 8.084, 5.52], [2.749, 9.629, 6.622], [1.931, 8.524, 11.54], [11.748, 7.464, 2.294], [0.65, 13.1, 3.386], [12.741, 1.631, 7.587], [0.106, 12.527, 7.461], [13.636, 8.113, 6.065], [6.448, 6.465, 3.683], [6.426, 10.906, 5.327], [2.008, 1.007, 0.407], [5.565, 1.285, 1.767], [5.271, 7.071, 10.774], [6.125, 4.197, 0.095], [0.786, 4.523, 6.338], [2.792, 6.192, 3.715], [8.008, 13.582, 12.016], [5.414, 0.641, 5.681], [2.48, 4.498, 13.833], [10.897, 8.12, 12.603], [8.256, 13.125, 3.012], [11.476, 11.085, 3.885], [4.843, 1.722, 11.281], [6.15, 12.559, 8.795], [2.451, 1.65, 8.468], [9.229, 5.322, 12.697]]}}, "run_times": ["melt and quench on a learned NEP in LAMMPS, and an anneal on PET-MAD-S 1.6, 6 runs (97 to 103 atoms): 1,687 to 1,845 s each on 4 vCPUs (AMD EPYC).", "r²SCAN+rVV10 relaxation in VASP, 6 runs (97 to 103 atoms): 539 to 2,002 s each on 16 vCPUs (AMD EPYC, Intel Xeon).", "r²SCAN response to a field in VASP, 4 runs (97 to 103 atoms): 1,143 to 4,625 s each on 16 vCPUs (AMD EPYC, Intel Xeon).", "r²SCAN+rVV10 force constants in VASP, 4 runs (97 to 103 atoms): 400 to 812 s each on 16 vCPUs (AMD EPYC).", "r²SCAN+rVV10 elastic constants in VASP, 6 runs (97 to 103 atoms): 691 to 1,659 s each on 16 vCPUs (AMD EPYC, Intel Xeon).", "HSE06 levels in VASP, 4 runs (97 to 103 atoms): 132 to 413 s each on 16 vCPUs (AMD EPYC, Intel Xeon).", "r²SCAN optical spectrum in VASP, 4 runs (97 to 103 atoms): 588 to 1,011 s each on 16 vCPUs (AMD EPYC)."]}